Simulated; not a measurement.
{"formula": "Zn4TeSe3", "space_group": "P-43m", "property": "point defect", "of": {"defect": "interstitial Te"}, "method": {"name": "HSE06 supercell at one k-point, with the atoms relaxed from where r²SCAN+rVV10 left them after a search in PBEsol, and corrected for its size, with r²SCAN+rVV10's changes of energy in a larger supercell of 96 atoms", "program": "VASP 6.6.1, with our DFT code for the band gap and the permittivities, and pydefect 0.10.1 for the correction", "known_error": "This sort of defect wasn't checked systematically, but donors' levels deeper than 0.1 eV were 0.3 eV from measured ones on average, and anion vacancies' 0.5 eV; those tests had no larger supercell and no relaxation in the hybrid."}, "notes": ["Charges from +4 to −2 were calculated, in a supercell of 48 atoms whose images lie 10.0 Å apart. There, at one mean-value k-point, away from Γ, VASP relaxed 48 defect structures with PBEsol, and then, with r²SCAN+rVV10, the best at each charge that the defect held. A relaxation stops, often at its first step in the second functional, once it is predicted to gain under 4 meV more in the first or 8 meV in the second, and that gain is counted. One that runs out of steps may have up to 50 meV left. The size correction (after Kumagai and Oba) uses a static permittivity of 9.7.", "The remaining notes are on the crystal's structure and ground state.", "The gap in r²SCAN+rVV10 is typically 20 to 30% too narrow, by our tests.", "With spin–orbit coupling a gap in r²SCAN+rVV10 is usually too narrow, so it needn't be nearer the real one than the gap without."], "caution": "Some of these results are doubtful; see the notes after them.", "values": {"host_band_gap_eV": 2.13, "stable_charges": [2, 1, 0], "transition_levels": [{"charges": "+2/+1", "above_valence_band_eV": 0.4, "below_conduction_band_eV": 1.73}, {"charges": "+1/0", "above_valence_band_eV": 0.46, "below_conduction_band_eV": 1.66}], "capture_of_a_carrier": {"charge_before": 1, "captures": "electron", "zero_phonon_line_eV": 1.66, "relaxation_energy_eV": 0.28, "mean_phonon_energy_meV": 21, "huang_rhys_factor": 12.9, "classical_barrier_to_nonradiative_capture_eV": 1.75, "emission_peak_if_radiative_eV": 1.39, "emission_width_at_300_K_eV": 0.29}}, "structure": {"cell": {"a": 5.754}, "sites": [["Zn", "4e", 0.2591, 0.2591, 0.2591], ["Te", "1a", 0, 0, 0], ["Se", "3c", 0, 0.5, 0.5]], "relaxed_in": "r²SCAN+rVV10", "starting_structure": "an ordered model of a disordered alloy, made by putting other elements into a structure from the Materials Project or the Crystallography Open Database and relaxing it with the learned potential PET-OMat"}, "ground_state": {"method": "r²SCAN+rVV10", "program": "our DFT code", "energy_above_hull_meV_per_atom": 20, "magnetic_order": "none"}, "notes_on_the_results": {"notes": ["VASP then relaxed the perfect cell and seven of the defect's structures in HSE06, on the same lattice but without dispersion forces. The perfect cell's atoms hardly moved. The valence-band top is the perfect cell's highest level, moved by r²SCAN's step from its k-point to the true top, and the gap of 2.1 eV is HSE06's by our DFT code. These values leave out spin–orbit coupling, which narrows the ground state's gap by 0.17 eV.", "With r²SCAN+rVV10, VASP also relaxed the states that are stable or nearly so in a larger supercell, of 96 atoms whose images lie 14.1 Å apart, and corrected them likewise. That changed their energies by −0.09 eV at +2, −0.02 eV at +1 and +0.05 eV at 0. HSE06 wasn't run in that cell, and its energies at those charges are given the same changes.", "As the Fermi level rises through the gap, the defect's charge goes from +2 to +1, then 0. (+2/+1) lies 0.40 eV above the valence-band top and 1.73 eV below the conduction-band bottom. (+1/0) lies 0.46 eV above the valence-band top and 1.66 eV below the conduction-band bottom. No negative state was found to be stable in the gap.", "Counting from the valence-band top, the study from r²SCAN+rVV10's energies, in the same gap, has (+2/+1) at 0.28 eV; (+1/0) at 0.47 eV.", "At a charge of 0, it has 1 Se at 2.46 Å and 2 Zn at 2.53 to 2.56 Å, and one Se atom has moved 1.4 Å away from it. At a charge of +1, with one unpaired electron and 53% of the atoms' spin on one Te, it has 1 Se at 2.43 Å and 2 Zn at 2.62 to 2.66 Å, and one Se atom has moved 1.4 Å away from it. At a charge of +2, it has 1 Se at 2.52 Å and 3 Zn at 2.66 to 2.71 Å, and one Se atom has moved 2.2 Å away from it.", "The defect's own relaxation in HSE06 gained 0.05 eV at +4, 0.03 eV at +3, 0.02 eV at +2, 0.02 eV at +1, 0.02 eV at 0, 0.02 eV at −1 and 0.02 eV at −2.", "At a charge of +1 the defect can capture an electron from the conduction-band bottom, which frees 1.66 eV. The atoms then move, by 3.2 amu^½ Å in mass-weighted distance, and give 0.28 eV to phonons, so the emission peaks at 1.39 eV. Of that relaxation, 0.09 eV is the correction for the cell's size, mostly for the ions' polarisation beyond it. The motion and its forces are only those within the cell. By the forces that set off that motion, the phonons' mean energy is 21 meV, and so the Huang–Rhys factor is 13. That makes the band 0.18 eV wide at half its height in the cold, and 0.29 eV at 300 K. The two states' parabolas cross 1.7 eV up, which is the classical barrier to capture without light. Any error in HSE06's gap passes into these energies. Stiff modes rule the phonons' mean energy, so the Huang–Rhys factor is a lower bound. In our one test, HSE06 put the emission of C in GaN 0.6 eV too low.", "Each charge's spin was chosen in PBEsol, at a k-point that splits degenerate levels, so a higher one may be the true one. Only its likeliest places were calculated, so a lower one may have been missed. At a charge of +2 it has pushed one Se so far that it may have taken that atom's site, and left that atom as the interstitial. The two may then cost less apart. Only the nearest neighbours are listed, so longer bonds may be left out.", "The charge +1 is stable by only 0.03 eV, which is within this method's error, so it may not be stable at all."]}, "run_times": {"this_property": ["Our DFT code, r²SCAN single point, 2 runs (8 atoms): 8 s (54 k-points) and 8 s (256 k-points) on 4 vCPUs (AMD EPYC).", "Our DFT code, r²SCAN single point with band energies, 3 runs (8 atoms): from 7 s (54 k-points, bands at 3 k-points) to 10 s (54 k-points, bands at 36 k-points) on 4 vCPUs (AMD EPYC), summing to 25 s.", "Our DFT code, HSE06 single point (8 atoms, 54 k-points): 17 s on 16 vCPUs (AMD EPYC).", "Our DFT code, r²SCAN DFPT Γ-point phonons, permittivity and Born charges with their ground state (8 atoms, 5×5×5 k-mesh, 7×7×7 k-mesh for the density and further k-points of its own for the field's response): 40 s on 16 vCPUs (AMD EPYC).", "pydefect, finite-size charge corrections, 52 runs: 2 to 4 s each on 4 vCPUs, summing to 2.2 min.", "Its runs, timed or not, include those on the perfect crystal, and the semilocal search for the defect's structures."]}}